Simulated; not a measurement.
{"formula": "MgPd2Bi", "space_group": "Fm-3m", "property": "Bader charges", "method": {"name": "r²SCAN, with Bader's analysis of the density", "program": "our DFT code", "known_error": "In our tests on over 100 crystals, our DFT code's and VASP's mean charges of an element differed by 0.01 e in the median, and by about 0.3 e at most, in perchlorates, where our DFT code's match a calculation with all the electrons."}, "notes": ["A Bader charge is not an oxidation state: in a salt it's usually smaller, and in an alloy it also counts how the atoms share the space.", "Our own script averages the atoms' charges, and gives any maximum of the density on a bond between two like atoms of a non-metal or metalloid to those atoms.", "Electrons between the atoms, as in an electride, count as an atom's unless the density has a maximum there.", "The values leave out spin–orbit coupling."], "values": {"mean_charges_e": {"Mg": 1.61, "Pd": -0.87, "Bi": 0.14}, "mean_basin_volumes_Å3": {"Mg": 6.0, "Pd": 22.2, "Bi": 22.9}}, "structure": {"cell": {"a": 6.643}, "sites": [["Mg", "4a", 0, 0, 0], ["Pd", "8c", 0.25, 0.25, 0.25], ["Bi", "4b", 0.5, 0.5, 0.5]], "relaxed_in": "r²SCAN", "starting_structure": "a calculated one from the Alexandria database"}, "ground_state": {"method": "r²SCAN", "program": "our DFT code", "energy_above_hull_meV_per_atom": 57, "magnetic_order": "none"}, "run_times": {"this_property": ["Our DFT code, r²SCAN single point with Bader charges (4 atoms, 14×14×14 k-mesh): 8 s on 4 vCPUs (AMD EPYC)."]}}